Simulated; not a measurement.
{"formula": "NbPd4Pt2", "space_group": "P1", "property": "plasma frequency and Fermi velocity", "method": {"name": "r²SCAN", "program": "The DFT code and BoltzTraP2 26.3.1", "known_error": "In our tests on 28 metals, its plasma frequencies missed the measured ones by 13% in the median and were mostly too high, most of all in the magnets Fe and FeSn, at 1.7 and 2.6 times the measured."}, "notes": ["BoltzTraP2 interpolated the bands from 11832 irreducible k-points. The sums over the Fermi surface are at 300 K, without spin–orbit coupling. The plasma frequency is Drude's, unscreened. All electrons are taken to have one mean free path λ, which isn't calculated. Correlations that make electrons heavier are left out."], "values": {"plasma_frequency_eV": 2.7, "rms_fermi_velocity_1e5_m_per_s": 2.66, "resistivity_times_mean_free_path_1e-16_ohm_m2": 19.6, "lowest_plasma_frequency_eV": 2.32, "highest_plasma_frequency_eV": 3.02, "resistivity_times_mean_free_path_along_best_axis_1e-16_ohm_m2": 16.0, "resistivity_times_mean_free_path_along_worst_axis_1e-16_ohm_m2": 25.7}, "structure": {"cell": {"a": 5.424, "b": 6.55, "c": 7.314, "alpha": 116.01, "beta": 98.58, "gamma": 104.54}, "sites": [["Nb", "1a", 0, 0, 0], ["Nb", "1a", 0.2705, 0.7004, 0.6519], ["Pd", "1a", 0.1032, 0.598, 0.9479], ["Pd", "1a", 0.4273, 0.4061, 0.1224], ["Pd", "1a", 0.5313, 0.009, 0.087], ["Pd", "1a", 0.5779, 0.5572, 0.852], ["Pd", "1a", 0.6943, 0.1406, 0.7998], ["Pd", "1a", 0.7327, 0.6843, 0.561], ["Pd", "1a", 0.8417, 0.2936, 0.5269], ["Pd", "1a", 0.961, 0.436, 0.2373], ["Pt", "1a", 0.1652, 0.094, 0.7014], ["Pt", "1a", 0.3057, 0.262, 0.4115], ["Pt", "1a", 0.3953, 0.8519, 0.3775], ["Pt", "1a", 0.8719, 0.8483, 0.2742]], "relaxed_in": "r²SCAN", "starting_structure": "a calculated one from the Alexandria database"}, "ground_state": {"method": "r²SCAN", "program": "dft", "energy_above_hull_meV_per_atom": 95, "magnetic_order": "none"}, "notes_on_the_results": {"notes": ["The plasma frequency is 3.02 eV at 11° from a, 2.71 at 14° from [111] and 2.32 at 15° from [01−1], with a root mean square of 2.70. On their own k-mesh, these sums have 0.61 states per eV and atom at the Fermi level.", "The resistivity times λ is 16.0 × 10⁻¹⁶ Ω m² at 12° from a, 19.5 at 17° from the normal to the ab plane and 25.7 at 18° from [11−1], with a harmonic mean of 19.6."]}, "run_times": {"this_property": ["r²SCAN single point with band energies, 30 runs (14 atoms, 240 k-points): from 33 s (bands at 320 k-points) to 3.8 min (bands at 740 k-points) on 16 vCPUs, summing to 59 min.", "BoltzTraP2, band interpolation and Boltzmann transport, 3 runs (14 atoms, 8 bands): from 4 s (221 irreducible k-points) to 12 s (1,437 irreducible k-points) on 4 vCPUs (AMD EPYC), summing to 21 s.", "BoltzTraP2, band interpolation and Boltzmann transport, 2 runs (14 atoms, 8 bands): 32 s (4,052 irreducible k-points) and 7.2 min (11,832 irreducible k-points) on 32 vCPUs (Intel Xeon).", "Together these used 20 vCPU-hours."]}}